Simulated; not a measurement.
{"formula": "BaMg2Ti2O7", "space_group": "Imm2", "property": "surface energy and band edges", "of": {"face": "(0 1 1)", "terminations": ["MgO, with O at 0.49 Å beneath it as cut", "O, with Ba at 0.30 Å beneath it as cut"]}, "method": {"name": "r²SCAN on a slab", "program": "dft"}, "notes": ["The cut breaks 11.7 Ba–O (2.79 to 2.81 Å), 8.8 Mg–O (2.07 to 2.16 Å) and 5.8 Ti–O (2.34 Å) bonds per nm², for the two new faces together.", "The slab's two sides differ, so its energy and stress are their means, and any pair of numbers is in the order of the terminations.", "The slab is bare and stoichiometric. A learned potential (PET-OMat) chose its cut.", "The remaining notes are on the crystal's structure and ground state.", "The gap in r²SCAN is typically 20 to 30% too narrow, by our tests."], "caution": "Some of these results are doubtful; see the notes after them.", "structure": {"cell": {"a": 3.991, "b": 16.661, "c": 4.143}, "sites": [["Ba", "2a", 0, 0, 0], ["Mg", "4d", 0, 0.25, 0.4732], ["Ti", "4d", 0, 0.3839, 0.0185], ["O", "2b", 0, 0.5, 0.9703], ["O", "4d", 0, 0.1206, 0.473], ["O", "4d", 0, 0.2671, 0.9686], ["O", "4d", 0, 0.3793, 0.4537]], "relaxed_in": "r²SCAN", "starting_structure": "a calculated one from the Alexandria database", "slab": {"atoms": 60, "thickness_A": 20.1, "surface_cell": {"a": 3.99, "b": 8.81, "gamma": 76.9}}}, "values": {"mean_surface_energy_J_per_m2": null, "ionisation_energy_eV": null, "electron_affinity_eV": null}, "ground_state": {"method": "r²SCAN", "program": "dft", "energy_above_hull_meV_per_atom": 28, "magnetic_order": "none"}, "notes_on_the_results": {"notes": ["As cut, the slab has an electric field inside, from a polar cut or from charge that passes between its sides, and it wasn't relaxed. Another termination of this face needn't have one. Such a field tilts a slab's levels, and makes its energy depend on its thickness. So its figures are unreliable, and none is given as a value."], "on_the_method": {"known_error": "None applies, since it gives no value."}}, "run_times": {"this_property": ["The learned potential PET-OMat, first guess at the structure, which DFT may not use (12 atoms): 13 s on 4 vCPUs (AMD EPYC).", "The learned potential PET-OMat, screening and relaxations of candidate slabs, 4 runs (at most 128 atoms): from 79 s (1 face) to 9.5 min (14 faces) on 16 vCPUs, summing to 14 min.", "r²SCAN relaxation in a fixed cell, 12 runs (cell with vacuum): from 10 s (24 atoms, 20 k-points, 6 steps) to 66 s (72 atoms, 4 k-points, 6 steps) on 16 vCPUs, summing to 6.0 min.", "r²SCAN single point, 17 runs (cell with vacuum): from 11 s (36 atoms, 30 k-points) to 2.9 min (120 atoms, 9 k-points) on 16 vCPUs, summing to 14 min.", "r²SCAN single point, 11 runs: from 9 s (24 atoms, 12 k-points, cell with vacuum) to 66 s (48 atoms, 8 k-points, cell with vacuum) on 4 vCPUs, summing to 6.3 min.", "r²SCAN single point with band energies, 6 runs (cell with vacuum): from 30 s (36 atoms, 30 k-points, bands at 39 k-points) to 6.6 min (120 atoms, 9 k-points, bands at 20 k-points) on 16 vCPUs, summing to 17 min.", "r²SCAN single point with band energies (12 atoms, 64 k-points, bands at 1 k-point): 12 s on 4 vCPUs (Intel Xeon).", "HSE06 single point with band energies (12 atoms, 64 k-points, bands at 2 k-points): 11 s on 16 vCPUs (AMD EPYC).", "HSE06 single point, 6 runs (cell with vacuum): from 16 s (24 atoms, 12 k-points) to 3.5 min (72 atoms, 4 k-points) on 16 vCPUs, summing to 8.6 min.", "Together these used 16 vCPU-hours.", "These runs were for 7 cuts of its faces together."]}}